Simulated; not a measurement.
{"formula": "Fe3Al2Si4", "space_group": "Cmcm", "property": "relaxed structure and ground state", "method": {"name": "BLYP", "program": "dft", "in_general": "The crystal is relaxed with density functional theory in a plane-wave PAW code, using BLYP, a GGA functional, with spin. DFT starts from a learned potential's guess (PET-MAD or PET-OMat) where that lies near the starting structure, and from the starting structure too where the guess goes far. A few collinear magnetic orders are tried wherever a moment survives, and the relaxation keeps the starting symmetry unless such an order lowers it. All this is at 0 K, for perfectly ordered crystals, without zero-point energy, spin–orbit coupling, a Hubbard U or long-range dispersion forces."}, "values": {"volume_Å3_per_atom": 13.01, "density_g_per_cm3": 4.74, "formation_energy_eV_per_atom": -0.226, "band_gap_eV": 0.0, "magnetic_order": "none"}, "structure": {"cell": {"a": 3.68, "b": 12.4, "c": 10.261}, "sites": [["Fe", "4c", 0, 0.1468, 0.25], ["Fe", "8f", 0, 0.3509, 0.124], ["Al", "8f", 0, 0.4433, 0.6086], ["Si", "4c", 0, 0.7607, 0.25], ["Si", "4c", 0, 0.9553, 0.25], ["Si", "8f", 0, 0.1806, 0.0154]], "relaxed_in": "BLYP", "starting_structure": "a measured one from the Crystallography Open Database", "before_relaxation": {"space_group": "Cmcm", "cell": {"a": 3.669, "b": 12.385, "c": 10.147}, "sites": [["Fe", "4c", 0, 0.1472, 0.25], ["Fe", "8f", 0, 0.351, 0.1254], ["Al", "8f", 0, 0.4425, 0.6086], ["Si", "4c", 0, 0.7604, 0.25], ["Si", "4c", 0, 0.9552, 0.25], ["Si", "8f", 0, 0.1809, 0.015]]}}, "measured": ["Measured at 293 K: a = 3.669 Å, b = 12.385 Å and c = 10.147 Å (Yanson et al., Acta Crystallographica C, 1996; COD 2005762). The relaxed volume is 1.6% larger. In the measured cell, the relaxed fractional coordinates put every atom within 0.02 Å of its measured place."], "notes_on_the_results": {"notes": ["Relaxed Fe₃Al₂Si₄: space group Cmcm, 18 atoms in the primitive cell, 13.01 Å³ per atom, 4.74 g/cm³", "Neighbours: Fe1 has 5 Si (2 at 2.32, 1 at 2.37 and 2 at 2.44 Å), 4 Al at 2.60 Å and 2 Fe at 2.84 Å. Fe2 has 7 Si at 2.36 to 2.59 Å, 2 Al at 2.56 and 2.65 Å and 2 Fe at 2.59 and 2.84 Å. Al has 4 Fe (1 at 2.56, 2 at 2.60 and 1 at 2.65 Å), 5 Si (2 at 2.58, 2 at 2.66 and 1 at 2.92 Å) and 2 Al at 2.64 and 2.90 Å. Si1 has 6 Fe (2 at 2.32 and 4 at 2.51 Å), 3 Si (1 at 2.41 and 2 at 2.82 Å) and 2 Al at 2.92 Å. Si2 has 5 Fe (1 at 2.37 and 4 at 2.59 Å), 1 Si at 2.41 Å and 4 Al at 2.66 Å. Si3 has 4 Fe (2 at 2.36, 1 at 2.39 and 1 at 2.44 Å), 3 Si (2 at 2.54 and 1 at 2.82 Å) and 2 Al at 2.58 Å.", "Formation energy: −0.226 eV per atom, from ferromagnetic bcc Fe (space group Im-3m), fcc Al (space group Fm-3m) and Si (space group Fd-3m).", "Magnetism: no moments. No lower state came from starting with parallel or opposed spins.", "Band gap (BLYP): none, so it is a metal. The density of states at the Fermi level, averaged over about 0.1 eV, is 0.33 per eV per atom."]}, "run_times": {"this_calculation": ["BLYP single point, 14 runs (18 atoms): from 12 s (180 k-points, light settings) to 41 s (144 k-points, spin-polarised, light settings) on 4 vCPUs (AMD EPYC), summing to 6.2 min.", "BLYP single point, 6 runs (spin-polarised, light settings): from 7 s (18 atoms, 180 k-points) to 22 s (36 atoms, 96 k-points) on 16 vCPUs, summing to 73 s.", "BLYP relaxation (18 atoms, 180 k-points, 7 steps): 12 s on 16 vCPUs (AMD EPYC).", "BLYP single point with band energies (18 atoms, 192 k-points, bands at 168 k-points): 10 s on 16 vCPUs (AMD EPYC).", "Together these used 50 vCPU-minutes."]}}